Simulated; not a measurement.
{"formula": "Ba2PdAl7", "space_group": "P-4m2", "property": "optical response and colour of a metal", "method": {"name": "r²SCAN", "program": "dft", "known_error": "In our tests on 21 metals, its reflectance near 633 nm missed the measured one by 4 percentage points in the median, but by 19 to 28 in copper, TiN and AuAl₂, and in an earlier test by 38 in VN."}, "notes": ["The spectrum is that of independent particles, without local fields or spin–orbit coupling. The free electrons' damping isn't calculated, but taken as 0.1 eV. The transitions between bands are smeared by 0.1 eV, and their lifetimes, which would smooth peaks and dips, are left out.", "A reflectance is a flat surface's at normal incidence, and the colour is that of its mirror reflection in daylight. They and ε are means over polarisations. The film is free-standing and has that mean ε, and the sunlight is AM1.5G. The sphere is far smaller than the wavelength, and a value for a range is a mean over photon energy.", "The lowest plasmon is taken as the first energy at which ε₁ rises through zero with an ε₂ under 2, or under 5 if that zero is sharp. The strongest peak of energy loss can lie far higher. Over 8 eV ε₁ often grazes zero, so the plasmon can be many eV wide, and another zero could have counted. Its energy hasn't been tested against measurement."], "structure": {"cell": {"a": 4.527, "c": 11.253}, "sites": [["Ba", "2g", 0, 0.5, 0.2478], ["Pd", "1a", 0, 0, 0], ["Al", "1b", 0.5, 0.5, 0], ["Al", "1c", 0.5, 0.5, 0.5], ["Al", "1d", 0, 0, 0.5], ["Al", "2g", 0, 0.5, 0.6347], ["Al", "2g", 0, 0.5, 0.8823]], "relaxed_in": "r²SCAN", "starting_structure": "a calculated one from the Alexandria database"}, "values": {"unscreened_plasma_energy_of_free_electrons_eV": 3.86, "least_unscreened_plasma_energy_over_polarisations_eV": 2.94, "polarisation_of_plasmon_and_onset": "across c", "lowest_plasmon_eV": 11.79, "interband_onset_eV": null, "reflectance_percent": {"450 nm": 58, "550 nm": 60, "633 nm": 58, "650 nm": 57}, "permittivity_at_633_nm": {"ε1": 0.47, "ε2": 27}, "interband_ε2": {"0.5 eV": 48, "0.75 eV": 38, "1 eV": 25, "1.25 eV": 19, "1.5 eV": 22, "2 eV": 26, "3 eV": 15, "5 eV": 5.0}, "colour_CIELAB": {"L*": 81, "a*": -1, "b*": 1, "C*": 1}, "sunlight_absorbed_by_an_opaque_piece_percent": 41, "daylight_through_a_10_nm_film_percent": 19, "width_of_hyperbolic_range_eV": 0.0, "absorption_of_a_small_sphere_in_water_um2_per_um3": {"400 to 700 nm": 14, "700 to 1350 nm": 5.6}, "mean_interband_ε2_from_800_to_2500_nm": 29}, "ground_state": {"method": "r²SCAN", "program": "dft", "energy_above_hull_meV_per_atom": 63, "magnetic_order": "none"}, "notes_on_the_results": {"notes": ["The free electrons' plasma energy is 3.86 eV (4.3 across c and 2.9 along c). The plasmon is given for light polarised across c, where the crystal conducts best. That polarisation's ε₁ first rises through zero at 1.28 eV, but with an ε₂ of 17 that is too damped to count as a plasmon. The lowest zero that is sharp, or has little loss, is the plasmon at 11.79 eV.", "Up to 8 eV, the mean ε₂ of the transitions between bands has a local peak of 27 at 1.9 eV. For light polarised across c, the ε₂ of the transitions between bands is already over 1 at 0.3 eV, the lowest energy that is looked at, so no onset is given. A clear window, in which it stays under 1 just above the plasmon, is looked for only where the plasmon lies under 5 eV.", "At 633 nm, by axis, ε is 1.5 + 32i across c and −1.6 + 18i along c. Depending on the polarisation, it reflects 60% across c and 53% along c, a contrast of 7 points.", "Between 0.5 and 5 eV, a small sphere of it in water absorbs with its most prominent peak at 1.28 eV, where its cross-section for each volume is 7.1 μm² per μm³ and ε is 0.10 + 17i for the polarisation that absorbs most. By 5 eV that cross-section has risen further, to 104. The sphere's plasmon needs ε₁ near −3.5 and a small ε₂.", "From 1.66 eV to 1.99 eV, ε₁ is negative for one polarisation and positive for another, and that is the widest of several such stretches. But to count as hyperbolic it has to be larger in size than ε₂ in both, and no such range is 0.05 eV wide. Within that stretch it comes nearest at 1.84 eV, where ε is 6.1 + 28i across c and −2.8 + 20i along c."]}, "run_times": {"this_property": ["r²SCAN single point with independent-particle optics (10 atoms, 256 k-points, 128-point k-mesh for the optics, 111 bands, k·p interpolation between the k-points): 66 s on 4 vCPUs (AMD EPYC)."]}}